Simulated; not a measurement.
{"formula": "Ho3Cu3Sb4", "space_group": "I-43d", "property": "refractive index and optical absorption", "method": {"name": "r²SCAN by independent particles, moved to HSE06's gap, without excitons, local fields, phonons or spin–orbit coupling", "program": "our DFT code", "known_error": "We have no test with 4f electrons held in the core, and in our tests on 54 other crystals with direct gaps over 1.2 eV, it missed the refractive index measured below the gap by 3% on average."}, "notes": ["If p, d or f levels of Sb form a band edge, spin–orbit coupling mixes them, which can brighten a weak or forbidden transition, though not one that parity forbids. The 4f electrons of Ho are held in the core, so every transition from or to them is missing, and the real crystal can absorb light below these onsets.", "The onsets share the error of HSE06's gap. In our tests on 80 compounds of Cu or Ag, HSE06 missed the measured gap by 0.35 eV on average, and was usually too narrow.", "The remaining notes are on the crystal's structure and ground state.", "Ho is calculated as trivalent, with its 4f electrons held in the core, so their moment and levels are left out. Its PAW file is pslibrary's, regenerated with an added f projector that was set by agreement with VASP.", "With spin–orbit coupling a gap in r²SCAN is usually too narrow, so it needn't be nearer the real one than the gap without.", "The ground state's values with spin–orbit coupling are our DFT code's without it, plus the changes that VASP finds in r²SCAN, since our DFT code can't add it with our PAW files that hold 4f electrons in the core."], "caution": "Some of these results are doubtful; see the notes after them.", "values": {"refractive_index_at_long_wavelengths": 4.6, "electronic_permittivity": 21.1, "refractive_index_at_589_nm": 5.12, "abbe_number": null, "onset_of_direct_absorption_at_1_per_μm_eV": 0.85, "onset_above_band_gap_eV": 0.22, "onset_of_direct_absorption_at_10_per_μm_eV": 1.43, "direct_absorption_at_589_nm_per_μm": 57, "efficiency_of_an_ideal_solar_cell_0.5_μm_thick_by_direct_absorption_percent": 17.8}, "structure": {"cell": {"a": 9.512}, "sites": [["Ho", "12a", 0.375, 0, 0.25], ["Cu", "12b", 0.875, 0, 0.25], ["Sb", "16c", 0.0788, 0.0788, 0.0788]], "relaxed_in": "r²SCAN", "starting_structure": "a calculated one from the Materials Project"}, "ground_state": {"method": "r²SCAN", "program": "our DFT code", "energy_above_hull_meV_per_atom": 0, "magnetic_order_without_4f_moments": "none"}, "notes_on_the_results": {"notes": ["Every transition is moved up by 0.20 eV, which makes the least direct gap 0.70 eV, as in HSE06. The band gap in HSE06 is 0.63 eV, and without phonons nothing is absorbed between the two.", "The transition across r²SCAN's least direct gap, at Γ, is weak: its Kane energy 2|p|²/m is 0.31 eV, as a mean over polarisations. Several states lie at each end, and the Kane energy is summed over those at one end. The first transition at that point whose mean Kane energy is 1 eV or more lies 0.82 eV higher.", "Up to 8 eV, the mean ε₂, smoothed by 0.1 eV, has peaks of 29 at 2.3 eV and 23 at 3.4 eV.", "Light of 589 nm lies above the direct gap, so the index there is the real part of a complex one, which we haven't tested and which can change fast with the wavelength. The index doesn't rise from 656 nm to 486, where it is 5.86 and 4.40, so it has no Abbe number.", "Sunlight (AM1.5G) offers 61.4 mA/cm² above the band gap of 0.63 eV, of which a film 500 nm thick on a mirror, with no reflection at its front, absorbs 54.6 by direct transitions. With only the radiative loss of a perfect absorber with that gap, a film's efficiency would be 17.8%.", "Spin–orbit coupling, which is left out, narrows the least direct gap by an estimated 0.08 eV, and may move the onsets by as much.", "The remaining notes are on the crystal's structure and ground state.", "The ground state's band edges weren't searched for again with spin–orbit coupling, so its gap with that may be too wide.", "Without spin–orbit coupling, a narrow gap in r²SCAN of a compound of Sb, Te, Hg or Tl can be too wide as well as too narrow."]}, "run_times": {"this_property": ["Our DFT code, HSE06 single point with band energies (20 atoms, 32 k-points, bands at 1 k-point): 3.4 min on 16 vCPUs (Intel Xeon).", "Our DFT code, r²SCAN single point with independent-particle optics (20 atoms, 5×5×5 k-mesh, 262 bands, k·p interpolation between the k-points): 2.8 min on 4 vCPUs (AMD EPYC).", "Our DFT code, r²SCAN single point with independent-particle optics (20 atoms, 5×5×5 k-mesh, 1 k-point for the optics, 55 empty bands): 67 s on 4 vCPUs (AMD EPYC).", "Together these used 71 vCPU-minutes."]}}